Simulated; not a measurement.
{"formula": "Ba5RhAu2", "space_group": "C2/c", "property": "orbital make-up of the electronic states", "method": {"name": "r²SCAN, with Löwdin's projections of the states", "program": "our DFT code", "known_error": "In our tests on 61 crystals, our DFT code and VASP agreed within 0.05 eV on a centre and 1 point on a share nine times in ten, but another choice of orbitals often changes a share by 10 to 60% of itself, and typically moves a centre by 0.1 eV, or by 0.3 for an early metal's d and 0.7 for a metal's p."}, "notes": ["Our DFT code projects the states on free atoms' orbitals, made orthogonal by Löwdin's method, and our own script averages over energy, so counts and shares are approximate.", "A shell's centre is the mean energy of the middle 80% of its filled states, over all its element's atoms, and its marks are the means around their 10% and 90% points. Its count includes its share of the bonds, so a formally empty shell has one too.", "Energies are from the Fermi level, and states are counted down to −12 eV, or −17 for Ba 5p. A shell may have gaps between its marks, so its centre is a mean and needn't be a level. Weight in a distant band can pull a mark far out, and the centre too.", "Densities of states are of both spins, and are converged to about 5%, except beside narrow peaks and in dips. Those at the Fermi level are averaged over about 0.1 eV, so beside a steep edge they take in its tail.", "The rest of the states lies in shells that aren't named, such as most elements' outer s, or in no orbital, as between the atoms. Most metals' empty p shells aren't projected on, so their neighbours' counts and shares take in part of that weight.", "The empty d shell of Ba is projected on for the shares, and not for the counts.", "The d shell of Ba is wide enough to take in part of the neighbours' states, so its weight at the Fermi level can be too high.", "These states are calculated without spin–orbit coupling, which would split Au 5d and Ba 5p."], "structure": {"cell": {"a": 19.096, "b": 7.762, "c": 8.559, "beta": 97.09}, "sites": [["Ba", "4e", 0, 0.0723, 0.25], ["Ba", "8f", 0.1006, 0.3904, 0.9197], ["Ba", "8f", 0.213, 0.068, 0.304], ["Rh", "4c", 0.25, 0.25, 0], ["Au", "8f", 0.0974, 0.2082, 0.5699]], "relaxed_in": "r²SCAN", "starting_structure": "a calculated one from the Alexandria database"}, "values": {"filled_shells": {"Ba 5p": {"electrons_per_atom": 6.0, "centre_eV": -14.18, "lower_mark_eV": -14.6, "upper_mark_eV": -13.8}, "Rh 4d": {"electrons_per_atom": 9.1, "centre_eV": -1.73, "lower_mark_eV": -1.9, "upper_mark_eV": -1.3}, "Au 5d": {"electrons_per_atom": 9.9, "centre_eV": -4.57, "lower_mark_eV": -4.7, "upper_mark_eV": -4.5}}, "states_at_the_fermi_level_per_eV_per_atom": 0.7, "mean_states_per_eV_per_atom_in_ranges_from_the_fermi_level": {"−1.5 to 0 eV": 0.59, "−0.3 to 0 eV": 0.73, "0 to 0.3 eV": 0.65, "0 to 1.5 eV": 1.09}, "shares_at_the_fermi_level_percent": {"Ba 5d": 66, "Rh 4d": 3, "Au 5d": 1, "the rest": 31}, "states_at_the_fermi_level_per_eV_per_atom_of_its_element": {"Ba 5d": 0.74, "Rh 4d": 0.15, "Au 5d": 0.029}}, "ground_state": {"method": "r²SCAN", "program": "our DFT code", "energy_above_hull_meV_per_atom": 28, "magnetic_order": "none"}, "notes_on_the_results": {"notes": ["Within 1.5 eV of the Fermi level the density of states, per eV and atom and averaged over about 0.1 eV, is highest (1.59) at +1.25 eV. Within 1.5 eV of the Fermi level it is lowest (0.37) at −1.25 eV.", "The remaining notes are on the crystal's structure and ground state.", "The crystal lies 28 meV per atom above another structure of this formula, one built by analogy with a form of La₅RhAu₂, in space group Pbam."]}, "run_times": {"this_property": ["Our DFT code, r²SCAN single point with density of states, 2 runs (16 atoms, 5×5×5 k-mesh, 648-point k-mesh for the density of states): 2.6 to 3.7 min each on 16 vCPUs (Intel Xeon).", "Of these, the runs added for the analysis of the shells (methods run: r²SCAN) used 60 vCPU-minutes.", "Of these, the runs added for the analysis of the Fermi level (methods run: r²SCAN) used 42 vCPU-minutes.", "A calculation may also rest on runs that weren't added for it."]}}